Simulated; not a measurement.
{"formula": "Ga2O3", "space_group": "C2/m", "property": "the electronic permittivity and Born charges in a chosen functional, on the same structure", "method": {"name": "the electrons' response, starting from the crystal as relaxed in r²SCAN", "program": "our DFT code", "settings": {"functional": "pbesol"}, "run_in": "PBEsol", "as_run": ["Our DFT code calculated the response to a field by perturbation theory in PBEsol, on the structure from r²SCAN."], "by_quantity": ["birefringence: PBEsol, on the structure from r²SCAN, of the electrons alone, at long wavelengths; in size", "electronic permittivity: PBEsol, on the structure from r²SCAN", "refractive index: PBEsol, on the structure from r²SCAN, of the electrons alone, at long wavelengths"], "in_general": "Perturbation theory in the chosen functional, with no U, gives the electrons' response to a uniform field, with local fields and exchange and correlation. The structure and magnetic order stay the ground state's, so a difference between functionals is the electrons' alone. Against about 20 crystals' measurements, the mean permittivity in PBEsol was typically 10% high, in r²SCAN 4% high and in HSE06 2% off, more at narrow gaps. Our DFT code, or in a repeat VASP, gives the permittivity and the Born charges, and our own scripts impose the crystal's symmetry and the charges' sum rule, and take square roots for the indices."}, "notes": ["Our DFT code calculated the response to a field by perturbation theory in PBEsol, on the structure from r²SCAN."], "values": {"electronic_permittivity_in_PBEsol": 4.16, "refractive_index_in_PBEsol": 2.038, "birefringence_in_PBEsol": 0.027}, "structure": {"cell": {"a": 12.257, "b": 3.039, "c": 5.808, "beta": 103.8}, "sites": [["Ga", "4i", 0.0905, 0, 0.2948], ["Ga", "4i", 0.3413, 0, 0.1855], ["O", "4i", 0.1642, 0, 0.6091], ["O", "4i", 0.1733, 0, 0.0635], ["O", "4i", 0.4963, 0, 0.7562]], "relaxed_in": "r²SCAN", "starting_structure": "a measured one from the Crystallography Open Database"}, "notes_on_the_results": {"notes": ["Electronic permittivity ε∞, with the ions held: 4.19 along b, and from 4.08 to 4.19 in the plane of a and c, with a mean of 4.16. Well below the gap and above the vibrations, the mean gives a refractive index of 2.038, and the birefringence is 0.027.", "Born charges in e, as means over directions: Ga1 +2.90 (principal values +2.63, +2.88 and +3.18), Ga2 +3.27 (principal values +2.91, +3.44 and +3.45), O1 −2.02 (principal values −2.52, −2.10 and −1.44), O2 −2.17 (principal values −2.51, −2.04 and −1.96), O3 −1.98 (principal values −2.34, −2.26 and −1.33)."]}, "run_times": {"this_calculation": ["Our DFT code, PBEsol single point (10 atoms, 96 k-points): 8 s on 4 vCPUs (Intel Xeon).", "Our DFT code, PBEsol DFPT permittivity and Born charges with their ground state (10 atoms, 96 k-points, 10×10×10 k-mesh for the field's response in a reduced basis): 2.5 min on 16 vCPUs (AMD EPYC).", "Together these used 40 vCPU-minutes."]}}